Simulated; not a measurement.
{"formula": "Ba5In2Sn5", "space_group": "C2/m", "property": "electric field gradients and quadrupole couplings", "method": {"name": "r²SCAN", "program": "dft", "known_error": "In our tests on 74 crystals, 83 quadrupole couplings of various elements lay typically 10% from the measured ones, and within 25% four times in five, though small ones can be far off."}, "notes": ["The gradients are for atoms at rest. Vzz is the tensor's principal value of largest size. A coupling is the size of eQVzz/h, for the isotope's tabulated quadrupole moment Q (Stone, IAEA, INDC(NDS)-0833, 2021). A site's number counts its element's sites in the structure's order.", "Spin–orbit coupling is left out, which can move the gradients at and beside In and Sn. In our tests it moved some heavy elements' by next to nothing, and Bi's in Bi₂Se₃ by over half."], "caution": "Some of these results are doubtful; see the notes after them.", "structure": {"cell": {"a": 17.692, "b": 5.287, "c": 12.392, "beta": 130.73}, "sites": [["Ba", "2a", 0, 0, 0], ["Ba", "4i", 0.0832, 0, 0.4094], ["Ba", "4i", 0.1987, 0, 0.8178], ["In", "4i", 0.3454, 0, 0.6823], ["Sn", "2d", 0, 0.5, 0.5], ["Sn", "4i", 0.261, 0, 0.3546], ["Sn", "4i", 0.4383, 0, 0.1571]], "relaxed_in": "r²SCAN", "starting_structure": "a calculated one from the Alexandria database"}, "values": {"sites": {"Ba1": {"Vzz_1e21_V_per_m2": 3.01, "asymmetry": 0.63, "isotope": "137Ba", "quadrupole_coupling_size_MHz": 17.2, "highest_NQR_line_MHz": 9.13}, "Ba2": {"Vzz_1e21_V_per_m2": -7.03, "asymmetry": 0.81, "isotope": "137Ba", "quadrupole_coupling_size_MHz": 40.1, "highest_NQR_line_MHz": 22.1}, "Ba3": {"Vzz_1e21_V_per_m2": 5.5, "asymmetry": 0.32, "isotope": "137Ba", "quadrupole_coupling_size_MHz": 31.4, "highest_NQR_line_MHz": 15.9}, "In": {"Vzz_1e21_V_per_m2": -8.31, "asymmetry": 0.79, "Vzz_axis": "towards a neighbouring Sn", "isotope": "115In", "quadrupole_coupling_size_MHz": 155, "highest_NQR_line_MHz": 24.5}, "Sn1": {"Vzz_1e21_V_per_m2": -38.9, "asymmetry": 0.21}, "Sn2": {"Vzz_1e21_V_per_m2": -7.41, "asymmetry": 0.87}, "Sn3": {"Vzz_1e21_V_per_m2": -16.8, "asymmetry": 0.61}}}, "ground_state": {"method": "r²SCAN", "program": "dft", "energy_above_hull_meV_per_atom": 114, "magnetic_order": "none"}, "notes_on_the_results": {"notes": ["By Löwdin's projections, In's p orbital along the axis of Vzz holds 0.69 electrons, and the two across it 0.62 each on average. These counts move charge from anions to cations, so they compare only between sites with like neighbours, and to about 0.03 electron. In our tests an imbalance of under 0.2 electron followed the gradient poorly.", "At Ba1, Ba2, Ba3, Sn1, Sn2 and Sn3, a coarser mesh of k-points may change the gradient by up to a quarter, or by 0.04 × 10²¹ V/m² where it is small.", "Where the asymmetry is near 1, Vzz's sign and axis say little."]}, "run_times": {"this_property": ["r²SCAN single point with electric field gradients, 2 runs (12 atoms): 18 s (225 k-points) and 41 s (480 k-points) on 16 vCPUs (Intel Xeon).", "r²SCAN single point (12 atoms, 225 k-points): 19 s on 16 vCPUs (Intel Xeon).", "Together these used 21 vCPU-minutes."]}}